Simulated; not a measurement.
{"formula": "Sr2HfMoO6", "space_group": "P2_1/c", "property": "refractive index and optical absorption", "method": {"name": "r²SCAN+U by independent particles, moved to HSE06's gap, without excitons, local fields, phonons or spin–orbit coupling", "program": "dft", "known_error": "We have no test on magnets, and in our tests on 54 other crystals with direct gaps over 1.2 eV, it missed the refractive index measured below the gap by 3% on average."}, "notes": ["Those differ slightly, which adds to the error of any difference between the runs, and can by itself fail a check.", "In a magnet one shift for all transitions is crude, and those within an ion's own shell, which colour many such crystals, are missing.", "The onsets share the error of HSE06's gap. In our one test on a magnet of a 4d or 5d metal HSE06's gap was about 2 eV wider than the measured one, and in 44 magnetic insulators of 3d metals it missed by 0.7 eV on average.", "The remaining notes are on the crystal's structure and ground state.", "The gap in r²SCAN+U may be too narrow, but a U on Mo or W can also open a gap in a crystal that is really a metal.", "r²SCAN+U can choose the wrong magnetic order, or give one to a crystal that really has none."], "caution": "Some of these results are doubtful; see the notes after them.", "structure": {"cell": {"a": 5.757, "b": 5.746, "c": 9.866, "beta": 125.54}, "sites": [["Sr", "4e", 0.2436, 0.0219, 0.7497], ["Hf", "2a", 0, 0, 0], ["Mo", "2d", 0.5, 0, 0.5], ["O", "4e", 0.1853, 0.2256, 0.4643], ["O", "4e", 0.247, 0.7288, 0.4671], ["O", "4e", 0.3182, 0.0103, 0.2542]], "relaxed_in": "r²SCAN+U (U = 2.7 eV on Mo)", "starting_structure": "a calculated one from the Alexandria database"}, "values": {"refractive_index_at_long_wavelengths": 2.2, "electronic_permittivity": 4.83, "refractive_index_at_589_nm": 2.01, "refractive_index_at_589_nm_by_polarisation": {"at 45° from a": 1.81, "nearly perpendicular to the ab plane": 1.93, "at 45° from b": 2.26}, "birefringence_at_long_wavelengths": 0.079, "birefringence_at_589_nm": 0.449, "abbe_number": null, "onset_of_direct_absorption_at_1_per_μm_eV": 1.8, "onset_above_band_gap_eV": 0.32, "onset_of_direct_absorption_at_10_per_μm_eV": 1.86, "direct_absorption_at_589_nm_per_μm": 2.6, "efficiency_of_an_ideal_solar_cell_0.5_μm_thick_by_direct_absorption_percent": 13.4}, "ground_state": {"method": "r²SCAN+U", "program": "dft", "energy_above_hull_meV_per_atom": 7, "magnetic_order": "antiferromagnetic"}, "notes_on_the_results": {"notes": ["Every transition is moved up by 0.12 eV, which makes the least direct gap 1.61 eV, as in HSE06. The band gap in HSE06 is 1.48 eV, and without phonons nothing is absorbed between the two.", "The transition across r²SCAN+U's least direct gap is forbidden or nearly so: its Kane energy 2|p|²/m is under 0.01 eV. The first transition at that point whose mean Kane energy is 1 eV or more lies 1.99 eV higher.", "Some polarisation reaches 1 per μm at 1.79 eV, and each has done so by 2.79 eV. But they don't all reach it at once until 3.51 eV.", "Up to 9 eV, the mean ε₂, smoothed, has 7 peaks, of which the lowest in energy and the most prominent are 1.9 at 1.9 eV, 1.1 at 2.9 eV, 3.2 at 6.0 eV and 6.4 at 7.4 eV.", "Light of 589 nm lies above the direct gap, so the index there is the real part of a complex one, which we haven't tested and which can change fast with the wavelength. The mean index doesn't rise from 656 nm to 486, where it is 2.56 and 2.27, so it has no Abbe number.", "Sunlight (AM1.5G) offers 29.8 mA/cm² above the band gap of 1.48 eV, of which a film 500 nm thick on a mirror, with no reflection at its front, absorbs 12.6 by direct transitions. With only the radiative loss of a perfect absorber with that gap, a film's efficiency would be 13.4%.", "HSE06 can hold up moments and open a false gap in a compound of a 4d or 5d metal that is really a metal, as many ruthenates and molybdates are."]}, "run_times": {"this_property": ["HSE06 single point (40 atoms, 16 k-points, spin-polarised): 2.5 min on 32 vCPUs (Intel Xeon).", "PBEsol+U single point, 2 runs (40 atoms, 4 k-points, spin-polarised): 23 to 26 s each on 4 vCPUs (AMD EPYC).", "PBEsol+U search for the lowest filling of the orbitals (40 atoms, 4 k-points, spin-polarised, light settings): 2.8 min on 4 vCPUs (AMD EPYC).", "HSE06 single point (40 atoms, 16 k-points, spin-polarised): 11 min on 32 vCPUs (AMD EPYC).", "r²SCAN+U single point with independent-particle optics, 2 runs (40 atoms, 96 k-points, spin-polarised): 3.7 min (1 k-point for the optics, 131 empty bands) and 2.0 h (196 empty bands) on 16 vCPUs (AMD EPYC).", "Together these used 40 vCPU-hours."]}}